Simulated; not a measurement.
{"formula": "Sr2Co2Ge2C", "space_group": "C2/m", "property": "magnetic ground state among collinear orders", "method": {"name": "r²SCAN", "program": "dft", "known_error": "On metals of V to Ni other than oxides and halides in our tests, it told rightly whether a magnet has a net moment or is an antiferromagnet in 82 of 96, made strong magnets' net moments 14% too large on average, and gave moments to 13 of 22 that have no magnetic order. Its competing phases and elements may have used any of our builds. Put on one zero, their energies agreed within 0.13 meV per atom in nine of ten, but about one magnetic run in fifty ended in another state."}, "notes": ["The moments are spins alone, and a site's is that within a sphere whose radius is about 0.4 of its atom's shortest bond.", "r²SCAN puts the magnetic metals Cr, Fe and Co too low in energy beside many of their compounds, so one that has been made can seem unstable, most of all where that element is among its competing phases.", "Plain r²SCAN's moments in the antiferromagnetic metals that we tested were about right where the measured ones are large, but 1 to 2 μB too high where those are about 2 μB or less. Plain r²SCAN also gives moments, small or large, to many metals that have no magnetic order."], "caution": "Some of these results are doubtful; see the notes after them.", "values": {"magnetic_order": "antiferromagnetic", "kind_of_order_is_decided_in_this_method": true, "net_moment_μB_per_formula_unit": 0.0, "site_moments_μB": {"Co": [0.68, -0.68]}, "list_of_orders": [{"order": "spins opposed in none of the Co–Co pairs at 3.18 Å, all at 3.47 Å, none at 5.71 Å and all at 5.97 Å", "energy_meV_per_magnetic_atom": -6.7}, {"order": "spins opposed in none of the Co–Co pairs at 3.18 Å, all at 3.47 Å, all at 5.71 Å and 4/5 at 5.97 Å", "energy_meV_per_magnetic_atom": -4.5}, {"order": "the ground state's order (spins opposed in half of the Co–Co pairs at 3.18 Å, all at 3.47 Å, half at 5.71 Å and 3/5 at 5.97 Å)", "energy_meV_per_magnetic_atom": -1.0}, {"order": "spins opposed in half of the Co–Co pairs at 3.18 Å, all at 3.47 Å, half at 5.71 Å and 2/5 at 5.97 Å", "energy_meV_per_magnetic_atom": -0.7}, {"order": "parallel spins (0.4 μB on Co)", "energy_meV_per_magnetic_atom": 0}]}, "structure": {"cell": {"a": 11.182, "b": 4.102, "c": 7.274, "beta": 127.02}, "sites": [["Sr", "4i", 0.4437, 0, 0.6944], ["Co", "4i", 0.1798, 0, 0.0733], ["Ge", "4i", 0.1937, 0, 0.7626], ["C", "2a", 0, 0, 0]], "relaxed_in": "r²SCAN", "starting_structure": "a calculated one from the Alexandria database"}, "ground_state": {"method": "r²SCAN", "program": "dft", "energy_above_hull_meV_per_atom": 88}, "notes_on_the_results": {"notes": ["By their coarse meshes of k-points, the list's energies can be several meV off.", "Spins are opposed in half of the Co–Co pairs at 3.13 Å and in all at 3.48 Å. The spins form (111) layers 1.4 Å apart, two up and two down.", "This is the lowest state found from 13 collinear starts. The list's distances and energies, per Co, are from rougher runs with fewer k-points, on the structure relaxed from parallel spins. With the two compared states relaxed and with the full k-points, this state lies 8.1 meV per Co below parallel spins. The order that is lowest in the list ends 0.8 meV per Co above this one. The list leaves out further states, from +0.8 up.", "In its magnetic order, a distortion strains the crystal by up to 0.9% and shifts atoms by up to 0.04 Å, which is averaged out in the structure that is given."]}}